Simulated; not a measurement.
{"formula": "Co2(PO4)F", "space_group": "C2/c", "property": "electronic permittivity and Born charges", "method": {"name": "HSE06 perturbation theory, with the ions held, on the structure from r²SCAN+U (U = 2.3 eV on Co), in its magnetic order", "program": "dft", "known_error": "In our tests of HSE06 on 15 magnetic insulators, beside four in which it gave no value or didn't finish, the electronic permittivity was typically 6% from the measured one, and no crystal's mean error was much over 10%, except in two compounds of Eu, whose values were 20 and 51% too high."}, "notes": ["The indices and the reflectance, at normal incidence, hold well below the gap and above the vibrations, and the polarisability is by Clausius and Mossotti's relation. A single permittivity is a mean over directions, and the single index and the reflectance follow from the mean electronic permittivity. The principal indices are listed lowest first, and the birefringence is their spread.", "Tensors have x along a and y in the plane of a and b, and a Born tensor is that of the atom at its site's listed position, with a row for each direction of the field. An element's sites are numbered in the structure's order.", "The remaining notes are on the crystal's structure and ground state.", "In our tests on oxides, the gap in r²SCAN with a U missed measured ones by 0.5 eV on average, and was about as often too wide as too narrow.", "r²SCAN+U can choose the wrong magnetic order, or give one to a crystal that really has none."], "caution": "Some of these results are doubtful; see the notes after them.", "structure": {"cell": {"a": 13.042, "b": 6.408, "c": 9.776, "beta": 119.23}, "sites": [["Co", "8f", 0.0577, 0.2204, 0.0039], ["Co", "8f", 0.1547, 0.3987, 0.356], ["P", "8f", 0.1759, 0.0979, 0.8085], ["O", "8f", 0.0802, 0.0406, 0.6414], ["O", "8f", 0.1321, 0.2857, 0.8649], ["O", "8f", 0.1952, 0.0847, 0.421], ["O", "8f", 0.2109, 0.3449, 0.1941], ["F", "8f", 0.0094, 0.3937, 0.3874]], "relaxed_in": "r²SCAN+U (U = 2.3 eV on Co)", "starting_structure": "a calculated one from the Materials Project"}, "values": {"electronic_permittivity": 2.98, "refractive_index": 1.73, "principal_refractive_indices": [1.718, 1.725, 1.739], "birefringence": 0.02, "reflectance_below_the_gap": 0.071, "electronic_polarisability_Å3_per_formula_unit": 8.47, "electronic_permittivity_tensor": [[2.95, 0, 0], [0, 2.98, 0], [0, 0, 3.02]], "born_charges_e": [{"site": "Co1", "mean": 2.31, "tensor": [[2.36, 0.17, -0.05], [0.11, 2.19, 0.15], [-0.06, 0.11, 2.39]]}, {"site": "Co2", "mean": 2.36, "tensor": [[2.31, -0.11, -0.05], [-0.07, 2.49, 0.08], [0.06, 0.07, 2.29]]}, {"site": "P", "mean": 3.7, "tensor": [[3.7, -0.06, 0.11], [0.11, 3.52, 0.11], [-0.08, 0.12, 3.88]]}, {"site": "O1", "mean": -1.8, "tensor": [[-1.38, 0.21, -0.54], [0.12, -1.48, -0.35], [-0.5, -0.3, -2.56]]}, {"site": "O2", "mean": -1.78, "tensor": [[-1.7, 0.37, 0.38], [0.33, -2.21, -0.28], [0.42, -0.31, -1.44]]}, {"site": "O3", "mean": -1.77, "tensor": [[-1.15, 0.06, 0], [0.13, -2.2, -0.42], [-0.05, -0.48, -1.96]]}, {"site": "O4", "mean": -1.75, "tensor": [[-2.54, -0.34, 0.08], [-0.42, -1.22, -0.19], [0.14, -0.19, -1.51]]}, {"site": "F", "mean": -1.27, "tensor": [[-1.61, -0.27, 0.07], [-0.21, -1.09, 0.07], [0.08, 0.07, -1.1]]}]}, "ground_state": {"method": "r²SCAN+U", "program": "dft", "energy_above_hull_meV_per_atom": 0, "magnetic_order": "antiferromagnetic"}, "notes_on_the_results": {"notes": ["The structure's stability wasn't tested in HSE06. In r²SCAN+U a vibration at Γ is imaginary, at 80i cm⁻¹."]}, "run_times": {"this_property": ["HSE06 single point (32 atoms, 12 k-points, spin-polarised): 18 min on 16 vCPUs (AMD EPYC).", "HSE06 DFPT permittivity and Born charges with their ground state (32 atoms, 12 k-points, further k-points of its own for the field's response, spin-polarised): 8.1 min on 32 vCPUs (AMD EPYC).", "Together these used 9.0 vCPU-hours."]}}